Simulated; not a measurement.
{"formula": "K2TlInCl6", "space_group": "R3", "property": "relaxed structure and formation energy", "method": {"name": "r²SCAN+rVV10", "program": "our DFT code"}, "notes": ["A learned potential took the relaxation's first steps, and DFT finished it. No distortion of lower symmetry was looked for, except any that an order of spins or orbitals brings, so the crystal may be unstable against one.", "The values with spin–orbit coupling rest on a further run, with no atom moved. All the others leave it out. In our tests on six compounds, our DFT code and VASP differed by 0.01 eV per atom on average in the coupling's effect on the formation energy.", "The hull is built from a list of measured and predicted phases of these elements, in the same method. Most of those were relaxed by a learned potential and then loosely by DFT, which in a few left the potential's cell as it was.", "Without spin–orbit coupling, which lowers free atoms of Tl, Pb, Bi and Po, the cohesive energy is too high.", "A label such as K1 counts that element's sites, in the structure's order.", "The formation energy is relative to bcc K, hcp Tl, fcc In and Cl₂ molecules.", "Without spin–orbit coupling, the gap in r²SCAN+rVV10 of a halide of Tl or Pb is typically about 10% too narrow."], "values": {"formation_energy_eV_per_atom": -1.749, "energy_above_hull_meV_per_atom": 48, "cohesive_energy_eV_per_atom": 3.22, "band_gap_eV": 3.38, "gap_is_direct": false, "least_direct_gap_eV": 3.69, "density_g_per_cm3": 3.27, "volume_Å3_per_atom": 30.96, "magnetic_order": "none", "formation_energy_with_spin_orbit_eV_per_atom": -1.731, "band_gap_with_spin_orbit_eV": 3.31, "least_direct_gap_with_spin_orbit_eV": 3.62, "dimensions_of_bonding": 3, "is_polar": true, "nearest_neighbours_Å": {"In–Cl": 2.52, "Tl–Cl": 3.03, "K–Cl": 3.07}, "neighbours": {"K1": "6 Cl (3 at 3.07 and 3 at 3.29 Å)", "K2": "6 Cl (3 at 3.12 and 3 at 3.22 Å)", "Tl": "6 Cl (3 at 3.03 and 3 at 3.17 Å) [TlCl₆ octahedron, angles 85 to 100°]", "In": "6 Cl (3 at 2.52 and 3 at 2.55 Å) [InCl₆ octahedron]", "Cl1": "1 In at 2.52 Å, 2 K at 3.12 and 3.29 Å and 1 Tl at 3.17 Å", "Cl2": "1 In at 2.55 Å, 1 Tl at 3.03 Å and 2 K at 3.07 and 3.22 Å"}, "shortest_distances_of_other_pairs_Å": {"K–Tl": 3.97}, "lowest_mixture_of_other_formulas": [{"formula": "K3InCl6", "space_group": "P2_1/c", "share_of_atoms": 0.667, "formation_energy_eV_per_atom": -2.017, "structure_is_from": "the Materials Project"}, {"formula": "Tl3InCl6", "space_group": "P4_2/m", "share_of_atoms": 0.333, "formation_energy_eV_per_atom": -1.358, "structure_is_by_analogy": true}], "energy_above_that_mixture_meV_per_atom": 48}, "structure": {"cell": {"a": 7.591, "c": 18.61}, "sites": [["K", "3a", 0, 0, 0], ["K", "3a", 0, 0, 0.4876], ["Tl", "3a", 0, 0, 0.2133], ["In", "3a", 0, 0, 0.7047], ["Cl", "9b", 0.035, 0.4139, 0.4451], ["Cl", "9b", 0.0807, 0.6939, 0.2888]], "relaxed_in": "r²SCAN+rVV10", "before_relaxation": {"source": "a calculated one from the Alexandria database", "space_group": "R3", "cell": {"a": 7.657, "c": 19.628}, "sites": [["K", "3a", 0, 0, 0], ["K", "3a", 0, 0, 0.4896], ["Tl", "3a", 0, 0, 0.2114], ["In", "3a", 0, 0, 0.701], ["Cl", "9b", 0.0341, 0.4122, 0.4383], ["Cl", "9b", 0.0816, 0.6959, 0.2872]]}}, "notes_on_the_results": {"notes": ["Through its 6 Cl, Tl shares corners with 6 In. Through its 6 Cl, In shares corners with 6 Tl. That count leaves out K.", "Another structure of this formula, one from the Materials Project in space group Fm-3m, lies 65 meV per atom above the crystal.", "No moments survive from a start with parallel spins.", "The band gap is indirect, from the zone-boundary point k = (0, 0.5, 1) to the zone-boundary point k = (0.5, 0, 0.5). The least direct gap lies at the zone-boundary point k = (0.5, 0, 0.5). Here k is in the reciprocal axes of the conventional cell."], "on_the_method": {"known_error": "On compounds with a large volume per atom in our tests, it missed measured formation enthalpies by 0.06 eV per atom and volumes by 1.7% on average. Its competing phases and elements may have used any of our builds. Put on one zero, their energies agreed within 0.13 meV per atom in nine of ten, but about one magnetic run in fifty ended in another state."}}, "run_times": {"relaxation_and_ground_state": ["The learned potential PET-MAD, first guess at the structure, which DFT may not use (10 atoms): 10 s on 4 vCPUs (AMD EPYC).", "Our DFT code, r²SCAN+rVV10 single point, 2 runs (10 atoms, 3×3×3 k-mesh): 7 s (spin-polarised) and 7 s on 4 vCPUs (AMD EPYC).", "Our DFT code, r²SCAN+rVV10 relaxation (10 atoms, 3×3×3 k-mesh, 7 steps): 13 s on 4 vCPUs (AMD EPYC).", "Our DFT code, r²SCAN+rVV10 relaxation (10 atoms, 5×5×5 k-mesh, 2 steps): 8 s on 16 vCPUs (Intel Xeon).", "Our DFT code, r²SCAN+rVV10 single point with band energies, 2 runs (10 atoms, 3×3×3 k-mesh): 9 s (bands at 14 k-points) and 12 s (bands at 42 k-points) on 4 vCPUs (AMD EPYC).", "Our DFT code, r²SCAN+rVV10+SOC single point with band energies (10 atoms, 3×3×3 k-mesh, bands at 8 k-points): 9 s on 16 vCPUs (AMD EPYC).", "Together these used 8.4 vCPU-minutes."]}}